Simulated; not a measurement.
{"material": "Hg₀.₂₅Mg₀.₇₅S₀.₇₅Se₀.₂₅/GaAs on GaAs(110)", "family": "junctions between semiconductors of different families", "design": {"substrate": "GaAs", "face": "110", "first": "Hg0.25Mg0.75S0.75Se0.25", "second": "GaAs"}, "junction": "Hg₀.₂₅Mg₀.₇₅S₀.₇₅Se₀.₂₅/GaAs on GaAs(110)", "substrate": "GaAs", "face": "110", "method": "VASP. Each layer is strained to the substrate's lattice and relaxed in r²SCAN+rVV10. Its band edges are HSE06's, plus the shift that spin–orbit coupling gives the valence edge in r²SCAN. A superlattice of the two, relaxed in r²SCAN, lines them up. An alloy's conduction edge is the centre of its lowest unfolded valley. Its valence edge comes from the centre of its cell's three top levels, split again by the standard three-band formula, with its parents' calculated splitting under this strain and the cell's own strength of spin–orbit coupling.", "check_against_measurements": {"summary": "Against 14 measured junctions between families, the barrier for holes missed by 0.38 eV on average and by up to 0.75. Ten have germanium or its tin alloy as one side, six of them from one laboratory, and all ten steps came out too large in size. Only two join a III–V to a II–VI, and both came out about 0.2 eV too small. The other two, with silicon and copper chloride, came out 0.6 eV too small, and silicon-rich layers were left out of these rules after that was seen. Ten were measured on (001), where the offset depends on the interface's make-up, and all were calculated on (110). Barriers for electrons missed by 0.34 on average, their changes were no better than predicting none, and the gaps weren't scored.", "properties": {"barrier for holes": {"bar": "missed, with values 0.38 eV off on average against a bar of 0.34, though its error in a change is 0.17 where predicting no change has 0.49", "least_change_taken_as_resolved": "0.65 eV"}}, "failed": {"barrier for electrons": "an error in a change of 0.34 eV, against a bar of 0.17 and 0.33 for predicting no change"}}, "limits": "The atoms are at rest and the interfaces abrupt. Each layer is taken as coherent and uniform, whether or not it could be grown so. This method's gaps are mostly too small, by up to about 0.3 eV in cubic III–V compounds, 0.5 in cubic II–VI ones and 0.9 in ZnO, so it can close a narrow gap that is really open. Real interfaces between families mix and dope each other, which is left out. Against the centre of the top levels in cells of 256 atoms, in r²SCAN without spin–orbit coupling, an alloy's valence edge was mostly within 0.04 eV, but up to 0.12 too low in alloys of very unlike anions, whose highest, partly localised level lay up to 0.18 above it. The small cell also mixes the valleys, so the conduction edge can lie 0.3 eV above the cell's lowest level, and is then uncertain by about 0.1.", "definition": "A barrier is the step in energy that a carrier meets in passing from the first layer into the second, as the mean of the superlattice's two interfaces. For electrons it is the second layer's conduction edge less the first's, and for holes the first layer's valence edge less the second's.", "barriers_eV": {"HSE06": {"electrons": 0.298, "holes": -1.461}, "HSE06 with spin–orbit coupling": {"electrons": 0.298, "holes": -1.534}}, "alignment_as_calculated": "of type II, with electrons in the first layer and holes in the second, whose edges lie 1.01 eV apart, though its smaller barrier is near enough to zero for the method's error to change the type", "first_layer": {"material": "Hg0.25Mg0.75S0.75Se0.25", "cell": "one special quasirandom structure of 32 atoms", "unstrained_a_by_Vegards_law_A": 5.782, "mean_strain_in_plane_percent": -2.27, "strain_along_growth_axis_percent": 2.3, "mean_tensile_stress_in_plane_GPa": -1.8, "mean_bond_lengths_A": {"Hg–S": 2.548, "Hg–Se": 2.637, "Mg–S": 2.437, "Mg–Se": 2.533}, "band_gap_eV": {"HSE06": 2.576, "HSE06 with spin–orbit coupling": 2.541}, "HSE06_valleys_above_conduction_edge_eV": {"Γ": [0.0], "X": [1.54, 1.53, 1.4], "Δ": [1.69, 1.68, 1.55], "L": [2.08, 2.08, 1.8, 1.79]}, "splitting_of_top_two_valence_bands_from_its_parents_under_this_strain_eV": 0.106, "small_cells_own_highest_level_above_the_valence_edge_eV": 0.082, "structure_before_relaxing": {"cell_A": [[7.992, 0.0, 0.0], [0.0, 11.302, 0.0], [0.0, 0.0, 8.29]], "symbols": ["Mg", "Se", "Mg", "Se", "Mg", "S", "Mg", "S", "Mg", "Se", "Mg", "S", "Hg", "S", "Mg", "S", "Mg", "S", "Mg", "Se", "Mg", "S", "Mg", "S", "Hg", "S", "Hg", "S", "Mg", "S", "Hg", "S"], "positions_A": [[0.0, 0.0, 1.036], [0.0, 1.413, 3.109], [1.998, 2.826, 3.109], [1.998, 4.238, 1.036], [0.0, 0.0, 5.181], [0.0, 1.413, 7.254], [1.998, 2.826, 7.254], [1.998, 4.238, 5.181], [0.0, 5.651, 1.036], [0.0, 7.064, 3.109], [1.998, 8.476, 3.109], [1.998, 9.889, 1.036], [0.0, 5.651, 5.181], [0.0, 7.064, 7.254], [1.998, 8.476, 7.254], [1.998, 9.889, 5.181], [3.996, 0.0, 1.036], [3.996, 1.413, 3.109], [5.994, 2.826, 3.109], [5.994, 4.238, 1.036], [3.996, 0.0, 5.181], [3.996, 1.413, 7.254], [5.994, 2.826, 7.254], [5.994, 4.238, 5.181], [3.996, 5.651, 1.036], [3.996, 7.064, 3.109], [5.994, 8.476, 3.109], [5.994, 9.889, 1.036], [3.996, 5.651, 5.181], [3.996, 7.064, 7.254], [5.994, 8.476, 7.254], [5.994, 9.889, 5.181]]}, "structure_after_relaxing": {"cell_A": [[7.992, 0.0, 0.0], [0.0, 11.302, 0.0], [0.0, 0.0, 8.365]], "symbols": ["Mg", "Se", "Mg", "Se", "Mg", "S", "Mg", "S", "Mg", "Se", "Mg", "S", "Hg", "S", "Mg", "S", "Mg", "S", "Mg", "Se", "Mg", "S", "Mg", "S", "Hg", "S", "Hg", "S", "Mg", "S", "Hg", "S"], "positions_A": [[0.044, 0.01, 0.982], [0.006, 1.337, 3.162], [2.056, 2.81, 3.207], [1.92, 4.086, 1.022], [0.052, -0.033, 5.29], [0.01, 1.348, 7.291], [2.002, 2.74, 7.238], [2.113, 4.129, 5.246], [-0.015, 5.691, 0.974], [0.069, 7.07, 3.093], [2.064, 8.625, 3.146], [2.028, 9.887, 1.031], [0.013, 5.596, 5.286], [0.079, 7.088, 7.365], [2.026, 8.554, 7.33], [2.023, 9.864, 5.257], [3.953, 0.09, 1.03], [3.985, 1.341, 3.149], [5.93, 2.803, 3.21], [6.024, 4.109, 1.023], [3.954, 0.037, 5.222], [3.985, 1.343, 7.289], [5.988, 2.734, 7.239], [5.9, 4.147, 5.249], [3.961, 5.756, 1.06], [3.928, 7.081, 3.235], [5.951, 8.637, 3.136], [5.968, 10.041, 1.02], [3.997, 5.673, 5.235], [3.927, 7.063, 7.235], [5.981, 8.545, 7.326], [5.98, 10.024, 5.258]]}}, "second_layer": {"material": "GaAs", "cell": "four atoms", "unstrained_a_by_Vegards_law_A": 5.651, "mean_strain_in_plane_percent": 0.0, "strain_along_growth_axis_percent": -0.0, "mean_tensile_stress_in_plane_GPa": -0.0, "mean_bond_lengths_A": {"Ga–As": 2.447}, "band_gap_eV": {"HSE06": 1.412, "HSE06 with spin–orbit coupling": 1.304}, "HSE06_valleys_above_conduction_edge_eV": {"Γ": [-0.0], "L": [0.35, 0.35, 0.35, 0.35], "Δ": [0.62, 0.62, 0.62], "X": [0.65, 0.65, 0.65]}, "r2SCAN_splitting_of_top_two_valence_bands_eV": 0.0, "structure_before_relaxing": {"cell_A": [[3.996, 0.0, 0.0], [0.0, 5.651, 0.0], [0.0, 0.0, 3.996]], "symbols": ["Ga", "As", "Ga", "As"], "positions_A": [[0.0, 0.0, 0.999], [0.0, 1.413, 2.997], [1.998, 2.826, 2.997], [1.998, 4.238, 0.999]]}, "structure_after_relaxing": {"cell_A": [[3.996, 0.0, 0.0], [0.0, 5.651, 0.0], [0.0, 0.0, 3.996]], "symbols": ["Ga", "As", "Ga", "As"], "positions_A": [[0.0, 0.0, 0.999], [0.0, 1.413, 2.997], [1.998, 2.826, 2.997], [1.998, 4.238, 0.999]]}}, "superlattice_before_relaxing": {"cell_A": [[7.992, 0.0, 0.0], [0.0, 11.302, 0.0], [0.0, 0.0, 32.713]], "symbols": ["Mg", "Se", "Mg", "Se", "Mg", "S", "Mg", "S", "Mg", "Se", "Mg", "S", "Hg", "S", "Mg", "S", "Mg", "S", "Mg", "Se", "Mg", "S", "Mg", "S", "Hg", "S", "Hg", "S", "Mg", "S", "Hg", "S", "Mg", "Se", "Mg", "Se", "Mg", "S", "Mg", "S", "Mg", "Se", "Mg", "S", "Hg", "S", "Mg", "S", "Mg", "S", "Mg", "Se", "Mg", "S", "Mg", "S", "Hg", "S", "Hg", "S", "Mg", "S", "Hg", "S", "Ga", "As", "Ga", "As", "Ga", "As", "Ga", "As", "Ga", "As", "Ga", "As", "Ga", "As", "Ga", "As", "Ga", "As", "Ga", "As", "Ga", "As", "Ga", "As", "Ga", "As", "Ga", "As", "Ga", "As", "Ga", "As", "Ga", "As", "Ga", "As", "Ga", "As", "Ga", "As", "Ga", "As", "Ga", "As", "Ga", "As", "Ga", "As", "Ga", "As", "Ga", "As", "Ga", "As", "Ga", "As", "Ga", "As", "Ga", "As", "Ga", "As", "Ga", "As"], "positions_A": [[0.044, 0.01, 0.982], [0.006, 1.337, 3.162], [2.056, 2.81, 3.207], [1.92, 4.086, 1.022], [0.052, 11.269, 5.29], [0.01, 1.348, 7.291], [2.002, 2.74, 7.238], [2.113, 4.129, 5.246], [7.977, 5.691, 0.974], [0.069, 7.07, 3.093], [2.064, 8.625, 3.146], [2.028, 9.887, 1.031], [0.013, 5.596, 5.286], [0.079, 7.088, 7.365], [2.026, 8.554, 7.33], [2.023, 9.864, 5.257], [3.953, 0.09, 1.03], [3.985, 1.341, 3.149], [5.93, 2.803, 3.21], [6.024, 4.109, 1.023], [3.954, 0.037, 5.222], [3.985, 1.343, 7.289], [5.988, 2.734, 7.239], [5.9, 4.147, 5.249], [3.961, 5.756, 1.06], [3.928, 7.081, 3.235], [5.951, 8.637, 3.136], [5.968, 10.041, 1.02], [3.997, 5.673, 5.235], [3.927, 7.063, 7.235], [5.981, 8.545, 7.326], [5.98, 10.024, 5.258], [0.044, 0.01, 9.346], [0.006, 1.337, 11.527], [2.056, 2.81, 11.572], [1.92, 4.086, 9.387], [0.052, 11.269, 13.654], [0.01, 1.348, 15.656], [2.002, 2.74, 15.603], [2.113, 4.129, 13.61], [7.977, 5.691, 9.338], [0.069, 7.07, 11.458], [2.064, 8.625, 11.511], [2.028, 9.887, 9.396], [0.013, 5.596, 13.651], [0.079, 7.088, 15.729], [2.026, 8.554, 15.694], [2.023, 9.864, 13.622], [3.953, 0.09, 9.395], [3.985, 1.341, 11.514], [5.93, 2.803, 11.575], [6.024, 4.109, 9.388], [3.954, 0.037, 13.587], [3.985, 1.343, 15.654], [5.988, 2.734, 15.604], [5.9, 4.147, 13.613], [3.961, 5.756, 9.425], [3.928, 7.081, 11.6], [5.951, 8.637, 11.501], [5.968, 10.041, 9.385], [3.997, 5.673, 13.599], [3.927, 7.063, 15.6], [5.981, 8.545, 15.691], [5.98, 10.024, 13.623], [0.0, 0.0, 17.728], [0.0, 1.413, 19.726], [1.998, 2.826, 19.726], [1.998, 4.238, 17.728], [0.0, 0.0, 21.724], [0.0, 1.413, 23.722], [1.998, 2.826, 23.722], [1.998, 4.238, 21.724], [0.0, 0.0, 25.72], [0.0, 1.413, 27.718], [1.998, 2.826, 27.718], [1.998, 4.238, 25.72], [0.0, 0.0, 29.716], [0.0, 1.413, 31.714], [1.998, 2.826, 31.714], [1.998, 4.238, 29.716], [0.0, 5.651, 17.728], [0.0, 7.064, 19.726], [1.998, 8.476, 19.726], [1.998, 9.889, 17.728], [0.0, 5.651, 21.724], [0.0, 7.064, 23.722], [1.998, 8.476, 23.722], [1.998, 9.889, 21.724], [0.0, 5.651, 25.72], [0.0, 7.064, 27.718], [1.998, 8.476, 27.718], [1.998, 9.889, 25.72], [0.0, 5.651, 29.716], [0.0, 7.064, 31.714], [1.998, 8.476, 31.714], [1.998, 9.889, 29.716], [3.996, 0.0, 17.728], [3.996, 1.413, 19.726], [5.994, 2.826, 19.726], [5.994, 4.238, 17.728], [3.996, 0.0, 21.724], [3.996, 1.413, 23.722], [5.994, 2.826, 23.722], [5.994, 4.238, 21.724], [3.996, 0.0, 25.72], [3.996, 1.413, 27.718], [5.994, 2.826, 27.718], [5.994, 4.238, 25.72], [3.996, 0.0, 29.716], [3.996, 1.413, 31.714], [5.994, 2.826, 31.714], [5.994, 4.238, 29.716], [3.996, 5.651, 17.728], [3.996, 7.064, 19.726], [5.994, 8.476, 19.726], [5.994, 9.889, 17.728], [3.996, 5.651, 21.724], [3.996, 7.064, 23.722], [5.994, 8.476, 23.722], [5.994, 9.889, 21.724], [3.996, 5.651, 25.72], [3.996, 7.064, 27.718], [5.994, 8.476, 27.718], [5.994, 9.889, 25.72], [3.996, 5.651, 29.716], [3.996, 7.064, 31.714], [5.994, 8.476, 31.714], [5.994, 9.889, 29.716]]}, "superlattice_after_relaxing": {"cell_A": [[7.992, 0.0, 0.0], [0.0, 11.302, 0.0], [0.0, 0.0, 32.713]], "symbols": ["Mg", "Se", "Mg", "Se", "Mg", "S", "Mg", "S", "Mg", "Se", "Mg", "S", "Hg", "S", "Mg", "S", "Mg", "S", "Mg", "Se", "Mg", "S", "Mg", "S", "Hg", "S", "Hg", "S", "Mg", "S", "Hg", "S", "Mg", "Se", "Mg", "Se", "Mg", "S", "Mg", "S", "Mg", "Se", "Mg", "S", "Hg", "S", "Mg", "S", "Mg", "S", "Mg", "Se", "Mg", "S", "Mg", "S", "Hg", "S", "Hg", "S", "Mg", "S", "Hg", "S", "Ga", "As", "Ga", "As", "Ga", "As", "Ga", "As", "Ga", "As", "Ga", "As", "Ga", "As", "Ga", "As", "Ga", "As", "Ga", "As", "Ga", "As", "Ga", "As", "Ga", "As", "Ga", "As", "Ga", "As", "Ga", "As", "Ga", "As", "Ga", "As", "Ga", "As", "Ga", "As", "Ga", "As", "Ga", "As", "Ga", "As", "Ga", "As", "Ga", "As", "Ga", "As", "Ga", "As", "Ga", "As", "Ga", "As", "Ga", "As", "Ga", "As", "Ga", "As"], "positions_A": [[0.031, -0.121, 1.036], [0.013, 1.183, 3.21], [2.072, 2.647, 3.2], [1.988, 4.046, 1.065], [0.041, 11.108, 5.337], [0.014, 1.194, 7.326], [2.011, 2.586, 7.254], [2.12, 3.953, 5.25], [7.976, 5.571, 1.035], [0.083, 6.924, 3.16], [2.085, 8.455, 3.182], [2.027, 9.755, 1.048], [0.02, 5.425, 5.34], [0.072, 6.929, 7.402], [2.021, 8.382, 7.335], [2.018, 9.716, 5.28], [3.976, -0.054, 1.087], [3.992, 1.162, 3.206], [5.93, 2.629, 3.226], [5.976, 4.045, 1.092], [3.959, -0.131, 5.285], [3.984, 1.181, 7.332], [5.983, 2.562, 7.265], [5.911, 3.965, 5.268], [3.981, 5.864, 0.943], [3.928, 6.916, 3.316], [5.942, 8.449, 3.106], [5.977, 9.848, 0.93], [4.011, 5.487, 5.287], [3.922, 6.89, 7.275], [5.968, 8.387, 7.314], [5.981, 9.859, 5.238], [0.046, -0.149, 9.375], [0.011, 1.153, 11.573], [2.053, 2.634, 11.574], [1.913, 3.927, 9.402], [0.024, 11.097, 13.719], [0.01, 1.287, 15.697], [2.01, 2.716, 15.655], [2.123, 3.976, 13.588], [7.967, 5.53, 9.371], [0.075, 6.921, 11.481], [2.068, 8.479, 11.497], [2.028, 9.73, 9.391], [0.01, 5.428, 13.67], [0.027, 6.937, 15.74], [2.02, 8.34, 15.602], [2.022, 9.726, 13.6], [3.958, -0.083, 9.427], [3.982, 1.166, 11.545], [5.936, 2.609, 11.56], [6.018, 3.948, 9.401], [3.968, -0.119, 13.634], [3.989, 1.27, 15.695], [5.987, 2.698, 15.643], [5.903, 3.973, 13.573], [3.954, 5.601, 9.487], [3.932, 6.943, 11.646], [5.964, 8.504, 11.518], [5.974, 9.881, 9.383], [4.018, 5.502, 13.619], [3.956, 6.86, 15.665], [5.942, 8.529, 15.895], [5.967, 9.847, 13.659], [0.058, 0.108, 17.758], [0.007, 1.592, 19.696], [1.995, 3.019, 19.714], [1.992, 4.32, 17.671], [0.001, 0.153, 21.685], [-0.001, 1.568, 23.683], [1.997, 2.981, 23.706], [1.996, 4.406, 21.719], [0.001, 0.159, 25.686], [0.0, 1.589, 27.67], [1.998, 2.998, 27.711], [1.998, 4.395, 25.702], [-0.001, 0.192, 29.666], [0.002, 1.477, 31.714], [1.997, 2.852, 31.617], [1.987, 4.405, 29.726], [0.003, 5.708, 17.746], [0.004, 7.22, 19.678], [1.997, 8.65, 19.692], [1.996, 9.96, 17.64], [-0.004, 5.812, 21.688], [-0.003, 7.223, 23.692], [1.997, 8.635, 23.706], [1.997, 10.042, 21.703], [-0.001, 5.803, 25.685], [-0.002, 7.212, 27.685], [1.996, 8.624, 27.713], [1.998, 10.044, 25.711], [-0.002, 5.842, 29.709], [-0.004, 7.187, 31.743], [1.956, 8.608, 31.66], [1.986, 10.069, 29.699], [3.936, 0.103, 17.762], [3.985, 1.595, 19.696], [5.993, 3.008, 19.681], [5.997, 4.329, 17.645], [3.993, 0.156, 21.687], [3.994, 1.568, 23.689], [5.992, 2.981, 23.699], [5.992, 4.394, 21.7], [3.993, 0.163, 25.696], [3.993, 1.579, 27.693], [5.991, 2.996, 27.714], [5.991, 4.394, 25.7], [3.993, 0.17, 29.692], [3.989, 1.482, 31.723], [5.99, 2.847, 31.637], [6.003, 4.398, 29.736], [3.99, 5.694, 17.726], [3.988, 7.218, 19.656], [5.992, 8.615, 19.765], [5.992, 10.112, 17.849], [3.996, 5.813, 21.673], [3.996, 7.224, 23.679], [5.992, 8.636, 23.73], [5.992, 10.046, 21.738], [3.995, 5.805, 25.672], [3.995, 7.21, 27.676], [5.994, 8.623, 27.707], [5.991, 10.051, 25.719], [3.996, 5.792, 29.671], [3.999, 7.3, 31.592], [6.038, 8.617, 31.627], [6.001, 10.074, 29.677]]}, "run_times": ["r²SCAN+rVV10 relaxation of a strained layer in VASP, 2 runs (4 to 32 atoms): 31 to 2,542 s each on 16 vCPUs (AMD EPYC, Intel Xeon).", "r²SCAN and HSE06 levels of a strained layer in VASP, 2 runs (4 to 32 atoms): 118 to 1,261 s each on 16 vCPUs (AMD EPYC, Intel Xeon).", "r²SCAN levels of a strained layer, without and with spin–orbit coupling, in VASP, 2 runs (4 to 32 atoms): 30 to 751 s each on 16 vCPUs (AMD EPYC).", "r²SCAN relaxation of the superlattice in VASP (128 atoms): 2,827 s on 60 vCPUs (Intel Xeon)."]}